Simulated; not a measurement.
{"formula": "CaFe4Sn6", "space_group": "I-42m", "property": "electric field gradients and quadrupole couplings", "method": {"name": "r²SCAN", "program": "dft", "known_error": "In our tests on 74 crystals, none a known magnet or with a U, 83 quadrupole couplings lay typically 10% from the measured ones, but small ones can be far off, and in four salts with nearly degenerate d orbitals Fe's Mössbauer splittings were mostly 1.6 to 3 times too large."}, "notes": ["The gradients are for atoms at rest. Vzz is the tensor's principal value of largest size. A coupling is the size of eQVzz/h, for the isotope's tabulated quadrupole moment Q (Stone, IAEA, INDC(NDS)-0833, 2021). A site's number counts its element's sites in the structure's order.", "Spin–orbit coupling is left out, which can move the gradients at and beside Sn. In our tests it moved some heavy elements' by next to nothing, and Bi's in Bi₂Se₃ by over half.", "The remaining notes are on the crystal's structure and ground state.", "r²SCAN puts the magnetic metals Cr, Fe and Co too low in energy beside many of their compounds, so one that has been made can seem unstable, most of all where that element is among its competing phases. r²SCAN puts grey tin, the reference for Sn, about 0.1 eV per atom too far below white tin, the metal (against the real difference in Mehl et al., arXiv:2010.07168). So a metal's formation energy can be about 0.1 eV too high for each Sn atom, as our fit to measured intermetallics also finds, with a wide scatter. That changes its energy above the hull only where elemental Sn is a competing phase.", "r²SCAN can give a metal moments that are too large, or that the real one lacks, and can choose the wrong order."], "caution": "Some of these results are doubtful; see the notes after them.", "structure": {"cell": {"a": 6.849, "c": 9.586}, "sites": [["Ca", "2a", 0, 0, 0], ["Fe", "8i", 0.1514, 0.1514, 0.4308], ["Sn", "4c", 0, 0.5, 0], ["Sn", "8i", 0.1883, 0.1883, 0.7136]], "relaxed_in": "r²SCAN", "starting_structure": "a guess, made by putting other elements into a known structure and scaling its cell"}, "values": {"sites": {"Ca": {"Vzz_1e21_V_per_m2": 1.67, "asymmetry": 0.19, "Vzz_axis": "along c", "isotope": "43Ca", "quadrupole_coupling_size_MHz": 1.65, "highest_NQR_line_MHz": 0.352}, "Fe": {"Vzz_1e21_V_per_m2": -3.89, "asymmetry": 0.47}, "Sn1": {"Vzz_1e21_V_per_m2": 19.4, "asymmetry": 0.56}, "Sn2": {"Vzz_1e21_V_per_m2": -22.8, "asymmetry": 0.2}}}, "ground_state": {"method": "r²SCAN", "program": "dft", "energy_above_hull_meV_per_atom": 156, "magnetic_order": "antiferromagnetic", "kind_of_order_is_decided_in_this_method": false}, "notes_on_the_results": {"notes": ["At Fe, Sn1 and Sn2, a coarser mesh of k-points may change the gradient by up to a quarter, or by 0.04 × 10²¹ V/m² where it is small.", "The gradients are those of the magnetic state, whose order, uneven filling of the orbitals or slight distortion can give a site a gradient or an asymmetry that the structure's symmetry forbids. Where it makes a site's atoms differ, the largest is given. Vzz runs from −3.89 to −2.82 at Fe and from −22.8 to −19.6 at Sn2. An NQR line leaves out the hyperfine field of that order, which would split it.", "The remaining notes are on the crystal's structure and ground state.", "The magnetic order is undecided, since the lowest states are too close to rank with confidence.", "In its magnetic order, a distortion strains the crystal by up to 1.8% and shifts atoms by up to 0.09 Å, which is averaged out in the structure that is given."]}, "run_times": {"this_property": ["r²SCAN single point with electric field gradients, 2 runs (22 atoms, spin-polarised): 85 s (192 k-points) and 3.9 min (500 k-points) on 16 vCPUs (AMD EPYC)."]}}